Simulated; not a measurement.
{"formula": "Ba2ScUS6", "space_group": "P2_1/c", "property": "Bader charges", "method": {"name": "r²SCAN+rVV10, with Bader's analysis of the density", "program": "our DFT code", "known_error": "In our tests on over 100 crystals, our DFT code's and VASP's mean charges of an element differed by 0.01 e in the median, and by about 0.3 e at most, in perchlorates, where our DFT code's match a calculation with all the electrons."}, "notes": ["A Bader charge is not an oxidation state: in a salt it's usually smaller, and in an alloy it also counts how the atoms share the space.", "Our own script averages the atoms' charges, and gives any maximum of the density on a bond between two like atoms of a non-metal or metalloid to those atoms.", "The values leave out spin–orbit coupling.", "The remaining notes are on the crystal's structure and ground state.", "A partly filled 5f shell has several states in r²SCAN, and a calculation can end in one that is up to 0.1 eV per atom above the lowest, with another gap and another ranking of the magnetic orders.", "The ground state's moments on uranium are the spins alone, without the orbital moments that spin–orbit coupling brings. The real moments on uranium, and their order, may be quite different, or they may vanish.", "r²SCAN puts the filled 5f levels of uranium too high and the empty ones too low, so the real gap may be much wider than r²SCAN's.", "With spin–orbit coupling a gap in r²SCAN+rVV10 is usually too narrow, so it needn't be nearer the real one than the gap without.", "r²SCAN+rVV10 can choose the wrong magnetic order, or give one to a crystal that really has none."], "caution": "The crystal's structure or ground state is in some doubt; see the notes after the results.", "values": {"mean_charges_e": {"Ba": 1.53, "Sc": 1.88, "U": 2.17, "S": -1.18}, "mean_basin_volumes_Å3": {"Ba": 26.8, "Sc": 10.0, "U": 17.9, "S": 29.3}}, "structure": {"cell": {"a": 7.094, "b": 7.187, "c": 12.328, "beta": 125.01}, "sites": [["Ba", "4e", 0.2386, 0.0478, 0.7493], ["Sc", "2a", 0, 0, 0], ["U", "2d", 0.5, 0, 0.5], ["S", "4e", 0.1726, 0.2117, 0.4643], ["S", "4e", 0.2523, 0.7086, 0.4644], ["S", "4e", 0.3161, 0.0075, 0.248]], "relaxed_in": "r²SCAN+rVV10", "starting_structure": "a calculated one from the Alexandria database"}, "ground_state": {"method": "r²SCAN+rVV10", "program": "our DFT code", "energy_above_hull_meV_per_atom": 0, "magnetic_order": "antiferromagnetic"}, "notes_on_the_results": {"notes": ["The remaining notes are on the crystal's structure and ground state.", "The ground state's band edges weren't searched for again with spin–orbit coupling, so its gap with that may be too wide."]}, "run_times": {"this_property": ["Our DFT code, r²SCAN+rVV10 single point with Bader charges (40 atoms, 48 k-points, spin-polarised): 1.7 min on 16 vCPUs (AMD EPYC)."]}}